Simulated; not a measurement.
{"material": "amorphous Si₆₇Ca₁₉Al₁₄ oxynitride with 54% N", "family": "silicate glasses and oxynitrides", "design": {"base": "Si", "second": "Al", "second_percent": 14, "third": "Ca", "third_percent": 19, "fourth": null, "fourth_percent": 0, "nitrogen": 54}, "nominal_atomic_percent": {"Al": 5.91, "Ca": 8.02, "N": 31.22, "O": 26.59, "Si": 28.27}, "method": "One cell of this glass, which learned potentials quenched from the melt and DFT then relaxed. One cell's values scatter about the glass's. Springs kept the hot anions from pairing. So fast a quench leaves more disorder than a real glass has, and the composition may really crystallise or unmix. VASP then calculated the cells in r²SCAN+rVV10 at one k-point, without spin. A cell counts as relaxed if no force is over 0.15 eV/Å. A learned potential proposes how the ions follow a strain or a field, and directions in which it slides are pinned. That can leave one cell's modulus a fifth too high. The moduli are Voigt's averages, an upper bound. Neighbours are counted within 1.32 times the cation's usual distance to its three nearest anions, and their means are over the cations. The mean bond length averages each kind of bond's median. The formation energy is from the elements' crystals and molecules, whose runs had their own cutoff and k-meshes, with no correction. The electrons' responses are plain r²SCAN's. The spectrum is of independent electrons on a finer mesh, with the empty bands raised by HSE06's shift. Tauc's line is fitted where α is 30,000 to 200,000 per cm, and no gap is given where it ends well below the cells' lowest transitions. The index is at 633 nm, from ε∞ in a finite field, with that spectrum's dispersion.", "check_against_measurements": {"summary": "Against measurements on dense films and bulk glasses of oxides and oxynitrides, this method's mean error, and its root-mean-square error in a change, were: density 1% low and 5% (45 cases); Young's modulus 18% low and 21% (29 cases); index 1% high and 3% (34 cases); dielectric constant κ 3% low and 37% (76 cases); Tauc gap 13% low and 23% (31 cases, and 1 with no value). Over amorphous materials of all sorts, they were 1% high and 2% for 50 bond lengths, and 1% high and 13% for 53 coordination numbers. No formation energy or thermal conductivity was compared.", "properties": {"density": {"bar": "met", "least_change_taken_as_resolved": "12%"}, "Young's modulus": {"bar": "missed, with an error in a change of 21% (23% among films), against a bar of 11% and 64% for predicting no change", "least_change_taken_as_resolved": "26%"}, "refractive index": {"bar": "missed, with an error in a change of 4.1% among films, against a bar of 3.5% and 19% for predicting no change", "least_change_taken_as_resolved": "7%"}, "dielectric constant κ": {"bar": "missed, with an error in a change of 37% (45% among films), against a bar of 15% and 90% for predicting no change", "least_change_taken_as_resolved": "45%"}, "Tauc gap": {"bar": "missed, with an error in a change of 23%, against a bar of 9% and 39% for predicting no change", "least_change_taken_as_resolved": "26%"}, "mean bond length": {"bar": "missed, with an error in a change of 2.7% among films, against a bar of 2% and 22% for predicting no change", "least_change_taken_as_resolved": "4%"}, "mean coordination number": {"bar": "missed, with an error in a change of 13% (15% among films), against a bar of 10% and 69% for predicting no change", "least_change_taken_as_resolved": "17%"}}}, "atoms_in_the_cell": {"Al": 6, "Ca": 8, "N": 32, "O": 27, "Si": 29}, "density_g_per_cm3": 3.006, "youngs_modulus_gpa": 152.721, "mean_coordination": 4.581, "mean_bond_length_angstrom": 1.946, "formation_energy_ev_per_atom": -2.038, "static_dielectric_constant": 9.02, "refractive_index": 1.862, "tauc_gap_ev": 5.161, "bulk_modulus_gpa": 84.874, "shear_modulus_gpa": 63.628, "electronic_dielectric_constant": 3.385, "hse06_gap_between_levels_at_gamma_ev": 4.456, "failures": [], "structure_from_the_learned_potential": {"cubic_cell_side_angstrom": 10.659, "positions_angstrom": {"Al": [[8.992, 0.138, 4.637], [0.965, 5.541, 4.593], [3.406, 4.855, 9.024], [9.145, 0.336, 1.324], [4.056, 1.5, 2.622], [6.574, 10.098, 10.632]], "Ca": [[9.403, 0.081, 8.398], [8.731, 7.9, 9.682], [3.626, 1.925, 9.369], [4.216, 10.276, 5.187], [6.832, 3.689, 4.528], [5.437, 6.899, 9.955], [8.367, 3.475, 7.875], [0.175, 5.954, 8.059]], "N": [[1.779, 10.287, 2.482], [0.72, 2.316, 2.792], [10.559, 5.524, 3.082], [2.779, 1.631, 1.163], [7.466, 5.376, 2.937], [6.687, 8.268, 2.871], [2.243, 7.972, 7.534], [8.849, 2.116, 10.037], [6.001, 10.414, 6.63], [0.175, 6.865, 5.766], [2.991, 1.545, 4.244], [3.821, 8.379, 3.26], [7.715, 1.456, 1.754], [9.606, 9.422, 5.813], [7.353, 1.0, 4.516], [7.842, 7.077, 5.189], [4.488, 9.045, 8.556], [1.697, 9.155, 4.935], [6.612, 4.935, 6.703], [0.123, 0.638, 0.458], [2.539, 6.508, 4.878], [8.727, 7.039, 7.509], [6.063, 7.591, 7.538], [9.161, 3.461, 4.209], [0.197, 0.932, 4.81], [9.039, 4.056, 1.326], [1.359, 3.779, 4.935], [5.261, 0.036, 2.744], [8.138, 9.535, 0.731], [5.092, 8.884, 0.604], [7.53, 6.156, 0.211], [2.424, 10.002, 10.028]], "O": [[2.658, 4.291, 2.013], [5.512, 2.483, 3.028], [9.268, 7.699, 2.546], [4.149, 3.804, 5.575], [1.114, 10.376, 7.319], [3.204, 6.079, 10.506], [1.277, 7.71, 2.345], [0.049, 8.807, 9.067], [7.213, 9.662, 8.992], [0.683, 1.925, 8.819], [6.613, 3.634, 0.627], [9.068, 10.126, 2.979], [0.8, 3.318, 0.284], [5.114, 5.521, 1.489], [4.061, 6.164, 8.075], [1.842, 4.337, 8.436], [10.417, 3.654, 7.072], [8.366, 1.287, 6.914], [6.091, 2.452, 6.455], [2.309, 2.302, 6.855], [5.12, 0.431, 10.112], [3.873, 3.78, 10.464], [4.241, 8.09, 5.876], [4.511, 3.637, 8.177], [9.408, 4.863, 9.342], [5.385, 6.329, 4.251], [10.262, 6.473, 0.523]], "Si": [[4.031, 7.166, 4.513], [6.919, 6.802, 3.809], [9.125, 4.6, 2.965], [4.142, 9.713, 10.062], [6.565, 1.183, 3.003], [0.04, 2.84, 4.331], [10.542, 2.128, 10.263], [8.013, 2.777, 0.734], [0.521, 10.134, 5.785], [1.743, 0.214, 0.812], [6.097, 9.274, 7.818], [9.066, 5.331, 0.151], [1.481, 0.984, 3.543], [1.498, 9.217, 8.526], [2.766, 2.927, 5.36], [1.698, 7.641, 5.891], [10.578, 6.862, 2.094], [1.725, 2.985, 1.577], [5.179, 9.024, 2.328], [2.102, 8.794, 3.233], [7.207, 6.554, 6.802], [6.734, 5.146, 1.328], [3.685, 4.941, 0.898], [5.297, 3.88, 6.819], [1.096, 3.092, 7.695], [8.195, 8.85, 2.264], [6.931, 1.051, 6.2], [4.125, 7.674, 7.518], [9.295, 7.658, 6.003]]}}, "structure_relaxed_by_dft": {"cubic_cell_side_angstrom": 10.635, "positions_angstrom": {"Al": [[8.972, 0.138, 4.638], [0.962, 5.525, 4.59], [3.393, 4.85, 8.998], [9.12, 0.333, 1.313], [4.047, 1.515, 2.611], [6.566, 10.103, 10.602]], "Ca": [[9.404, 0.085, 8.392], [8.708, 7.878, 9.662], [3.59, 1.925, 9.355], [4.22, 10.236, 5.138], [6.803, 3.69, 4.525], [5.421, 6.887, 9.939], [8.336, 3.457, 7.84], [0.176, 5.943, 8.036]], "N": [[1.768, 10.263, 2.483], [0.719, 2.323, 2.801], [10.538, 5.499, 3.076], [2.766, 1.638, 1.166], [7.446, 5.36, 2.929], [6.674, 8.245, 2.863], [2.253, 7.951, 7.527], [8.818, 2.112, 9.993], [5.96, 10.399, 6.608], [0.183, 6.851, 5.749], [2.99, 1.543, 4.235], [3.815, 8.349, 3.248], [7.68, 1.441, 1.729], [9.585, 9.392, 5.793], [7.334, 1.005, 4.504], [7.829, 7.058, 5.178], [4.48, 9.027, 8.542], [1.701, 9.132, 4.927], [6.605, 4.928, 6.702], [0.112, 0.645, 0.457], [2.538, 6.48, 4.87], [8.72, 7.017, 7.493], [6.06, 7.582, 7.529], [9.129, 3.455, 4.218], [0.194, 0.926, 4.809], [9.007, 4.037, 1.318], [1.36, 3.771, 4.942], [5.241, 0.038, 2.744], [8.118, 9.506, 0.724], [5.087, 8.876, 0.603], [7.513, 6.135, 0.203], [2.414, 9.98, 10.02]], "O": [[2.636, 4.308, 2.016], [5.5, 2.489, 3.027], [9.257, 7.68, 2.532], [4.154, 3.791, 5.564], [1.097, 10.338, 7.315], [3.18, 6.096, 10.474], [1.289, 7.683, 2.324], [0.048, 8.771, 9.058], [7.213, 9.672, 8.959], [0.705, 1.918, 8.811], [6.579, 3.624, 0.611], [9.043, 10.109, 2.977], [0.788, 3.326, 0.284], [5.097, 5.533, 1.473], [4.065, 6.137, 8.039], [1.832, 4.33, 8.398], [10.379, 3.603, 7.046], [8.361, 1.256, 6.888], [6.108, 2.459, 6.462], [2.317, 2.278, 6.842], [5.11, 0.449, 10.078], [3.84, 3.791, 10.448], [4.24, 8.07, 5.857], [4.497, 3.618, 8.17], [9.388, 4.844, 9.305], [5.378, 6.301, 4.242], [10.245, 6.446, 0.516]], "Si": [[4.026, 7.138, 4.5], [6.909, 6.784, 3.8], [9.1, 4.582, 2.961], [4.136, 9.7, 10.042], [6.548, 1.18, 2.993], [0.036, 2.838, 4.341], [10.508, 2.133, 10.238], [7.979, 2.762, 0.714], [0.519, 10.104, 5.776], [1.732, 0.221, 0.817], [6.086, 9.265, 7.802], [9.046, 5.308, 0.141], [1.476, 0.984, 3.542], [1.5, 9.186, 8.524], [2.768, 2.916, 5.347], [1.71, 7.618, 5.884], [10.565, 6.833, 2.089], [1.711, 2.991, 1.579], [5.17, 9.002, 2.32], [2.098, 8.773, 3.225], [7.2, 6.542, 6.794], [6.712, 5.131, 1.321], [3.656, 4.961, 0.901], [5.29, 3.878, 6.818], [1.096, 3.069, 7.668], [8.181, 8.826, 2.258], [6.913, 1.047, 6.185], [4.128, 7.659, 7.501], [9.28, 7.64, 5.986]]}}, "run_times": ["melt and quench on the learned potential PET-MAD-S 1.6 (with VASP's single points, to correct its pressure), 6 runs (97 to 102 atoms): 6,584 to 7,686 s each on 4 vCPUs (AMD EPYC).", "r²SCAN+rVV10 relaxation in VASP, 6 runs (97 to 102 atoms): 367 to 1,464 s each on 16 vCPUs (AMD EPYC, Intel Xeon).", "r²SCAN response to a field in VASP, 4 runs (97 to 102 atoms): 1,171 to 1,462 s each on 16 vCPUs (AMD EPYC, Intel Xeon).", "r²SCAN+rVV10 force constants in VASP, 4 runs (97 to 102 atoms): 401 to 656 s each on 16 vCPUs (AMD EPYC, Intel Xeon).", "r²SCAN+rVV10 elastic constants in VASP, 6 runs (97 to 102 atoms): 531 to 1,176 s each on 16 vCPUs (AMD EPYC, Intel Xeon).", "HSE06 levels in VASP, 4 runs (97 to 102 atoms): 95 to 195 s each on 16 vCPUs (AMD EPYC).", "r²SCAN optical spectrum in VASP, 4 runs (97 to 102 atoms): 493 to 676 s each on 16 vCPUs (AMD EPYC, Intel Xeon)."]}